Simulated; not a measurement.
{"formula": "Zn3SeS2", "space_group": "Cc", "property": "effective masses", "method": {"name": "r²SCAN without spin–orbit coupling or phonons, as the bare bands' conductivity masses, averaged over each edge's carriers at 300 K", "program": "The DFT code and BoltzTraP2 26.3.1", "known_error": "In our tests against HSE06 with spin–orbit coupling, r²SCAN's mean masses were 8% off for the electrons of 12 semiconductors and 13% off for the holes of nine, which were mostly too light."}, "notes": ["A carrier's mass is the harmonic mean over directions.", "The distance to the next band is the least at one k-point, among the states within 0.1 eV of the edge.", "The remaining notes are on the crystal's structure and ground state.", "The gap in r²SCAN is typically 20 to 30% too narrow, by our tests."], "structure": {"cell": {"a": 6.712, "b": 11.627, "c": 6.709, "beta": 109.44}, "sites": [["Zn", "4a", 0, 0.0828, 0], ["Zn", "4a", 0.0154, 0.2437, 0.5009], ["Zn", "4a", 0.0186, 0.4101, 0.0133], ["Se", "4a", 0.3861, 0.0848, 0.129], ["S", "4a", 0.3858, 0.2524, 0.6301], ["S", "4a", 0.3866, 0.417, 0.1297]], "relaxed_in": "r²SCAN", "starting_structure": "a calculated one from the Alexandria database"}, "values": {"electron_mass_mₑ": 0.18, "electron_masses_by_direction_mₑ": {"at 19° from c": 0.18, "at 19° from the normal to the bc plane": 0.18, "along b": 0.18}, "electron_density_of_states_mass_mₑ": 0.17, "effective_density_of_conduction_states_at_300_K_per_cm3": 1.8e+18, "conduction_bottom_at": "Γ", "distance_to_the_next_conduction_band_eV": 1.05, "hole_mass_mₑ": 0.76, "hole_masses_by_direction_mₑ": {"normal to the ab plane": 0.5, "along b": 1.0, "along a": 1.0}, "hole_density_of_states_mass_mₑ": 1.4, "effective_density_of_valence_states_at_300_K_per_cm3": 4.2e+19, "valence_top_at": "Γ", "distance_to_the_next_valence_band_eV": 0.0}, "ground_state": {"method": "r²SCAN", "program": "dft", "energy_above_hull_meV_per_atom": 6, "magnetic_order": "none"}, "run_times": {"this_property": ["r²SCAN single point with band energies, 5 runs (12 atoms, 36 k-points): from 16 s (bands at 68 k-points) to 37 s (bands at 320 k-points) on 16 vCPUs (AMD EPYC), summing to 2.0 min.", "BoltzTraP2, band interpolation and Boltzmann transport (12 atoms, 4 bands, 577 irreducible k-points): 6 s on 4 vCPUs (AMD EPYC).", "Together these used 33 vCPU-minutes."]}}